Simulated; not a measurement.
{"formula": "KGeO(PO4)", "space_group": "Pna2_1", "property": "point defect", "of": {"defect": "Ga on Ge's site", "site": ["Ge", "4a", 0.1294, 0.498, 0.5641]}, "method": {"name": "r²SCAN supercell at one k-point, searched from several starting structures in PBEsol, corrected for its size, and set against HSE06's band edges", "program": "VASP 6.6.1, with our DFT code for the band edges and the permittivity, and pydefect 0.10.1 for the correction", "known_error": "Twenty-four acceptors' levels were 0.26 eV from measured ones on average, and mostly too deep; formation energies were 0.5 eV off for Schottky and Frenkel pairs, nearly all in halides, and a like calculation of neutral oxygen vacancies was 0.8 eV off."}, "notes": ["The remaining notes are on the crystal's structure and ground state.", "The gap in r²SCAN is typically 20 to 30% too narrow, by our tests."], "caution": "Some of these results are doubtful; see the notes after them.", "structure": {"cell": {"a": 12.619, "b": 6.305, "c": 10.069}, "sites": [["K", "4a", 0.1087, 0.1889, 0], ["K", "4a", 0.1192, 0.779, 0.253], ["Ge", "4a", 0.1294, 0.498, 0.5641], ["Ge", "4a", 0.2489, 0.754, 0.8131], ["P", "4a", 0.0024, 0.6668, 0.8144], ["P", "4a", 0.1799, 0.0037, 0.5623], ["O", "4a", 0.0141, 0.4831, 0.4336], ["O", "4a", 0.0172, 0.5262, 0.6899], ["O", "4a", 0.0986, 0.812, 0.837], ["O", "4a", 0.0957, 0.1933, 0.2912], ["O", "4a", 0.1098, 0.1961, 0.5934], ["O", "4a", 0.109, 0.8115, 0.5323], ["O", "4a", 0.2235, 0.4668, 0.4302], ["O", "4a", 0.2298, 0.5465, 0.6881], ["O", "4a", 0.243, 0.46, 0.1773], ["O", "4a", 0.2456, 0.5413, 0.9432]], "relaxed_in": "r²SCAN", "starting_structure": "a measured one from the Crystallography Open Database"}, "values": {"host_band_gap_eV": 5.64, "stable_charges": [1, 0, -1], "transition_levels": [{"charges": "+1/0", "above_valence_band_eV": 1.03, "below_conduction_band_eV": 4.61}, {"charges": "0/-1", "above_valence_band_eV": 1.5, "below_conduction_band_eV": 4.14}], "formation_energy_with_fermi_level_at_valence_band_top_eV": {"+1": 0.58, "0": 1.61, "-1": 3.11}, "formation_energy_with_fermi_level_in_mid_gap_eV": 0.29, "growth_for_these_energies": {"favours_the_defect": "most", "chemical_potentials_from_elements_at_0_K_eV": {"Ga": -3.69, "Ge": -3.25}, "in_equilibrium_with": ["O₂ gas at 1000 K and 1 bar", "solid GeO₂ from the Materials Project", "solid K₃Ga₂(PO₄)₃ from the Materials Project"]}, "unpaired_electrons": {"+1": 0, "0": 1, "-1": 0}, "capture_of_a_carrier": {"charge_before": 0, "captures": "electron", "zero_phonon_line_eV": 4.14, "relaxation_energy_eV": 1.07, "mean_phonon_energy_meV": 74, "huang_rhys_factor": 14.4, "classical_barrier_to_nonradiative_capture_eV": 2.2, "emission_peak_if_radiative_eV": 3.07, "emission_width_at_300_K_eV": 0.7}}, "ground_state": {"method": "r²SCAN", "program": "our DFT code", "energy_above_hull_meV_per_atom": 0, "magnetic_order": "none"}, "notes_on_the_results": {"notes": ["Charges from +3 to −1 were calculated, in a supercell of 128 atoms whose images lie 11.9 Å apart. There, at one mean-value k-point, away from Γ, VASP relaxed 16 defect structures with PBEsol, and then, with r²SCAN, the best at each charge that the defect held. A relaxation stops, often at its first step in the second functional, once it is predicted to gain under 4 meV more in the first or 8 meV in the second, and that gain is counted. One that runs out of steps may have up to 50 meV left. The size correction (after Kumagai and Oba) uses a static permittivity of 7.8 to 8.9 by axis. Of two sites it is on the one that is lowest at a charge of −1, by 0.09 eV in PBEsol. Its other charges were started only there, and on another site its levels may differ.", "Aligned by the mean electrostatic potential, HSE06's valence-band top lies 0.88 eV below r²SCAN's, and its conduction-band bottom 0.38 eV above r²SCAN's, whose gap is 4.38 eV with the supercell's settings. Unless it is said below, a deep level stays put while those edges move, so its depth changes by that edge's shift.", "At a charge of −1, it has 6 O at 1.88 to 2.10 Å, where Ge had 6 O at 1.80 to 2.02 Å. At a charge of 0, with one unpaired electron and 81% of the atoms' spin on two O, it has 6 O at 1.91 to 2.06 Å, where Ge had 6 O at 1.80 to 2.02 Å. At a charge of +1, it has 6 O at 1.86 to 2.12 Å, where Ge had 6 O at 1.80 to 2.02 Å, and lies 0.4 Å off the site, and one O atom has moved 1.4 Å off its site, and two O have formed a bond of 1.51 Å.", "At a charge of 0 the defect can capture an electron from the conduction-band bottom, which frees 4.14 eV. The atoms then move, by 2.2 amu^½ Å in mass-weighted distance, and give 1.07 eV to phonons, so the emission peaks at 3.07 eV. Of that relaxation, 0.38 eV is the correction for the cell's size, mostly for the ions' polarisation beyond it. The motion and its forces are only those within the cell. By the forces that set off that motion, the phonons' mean energy is 74 meV, and so the Huang–Rhys factor is 14. That makes the band 0.66 eV wide at half its height in the cold, and 0.70 eV at 300 K. The two states' parabolas cross 2.2 eV up, which is the classical barrier to capture without light. Any error in HSE06's gap passes into these energies. Stiff modes rule the phonons' mean energy, so the Huang–Rhys factor is a lower bound. The electron is taken from its band's edge, though by this method it first traps itself in this crystal, by 0.60 eV, which would lower the zero-phonon line by as much. In our tests in GaN, this method's emission peaks were 0.15 to 0.9 eV too low.", "O₂ is taken as no richer than at 1000 K and 1 bar, and all else is at 0 K. With the Fermi level less than 2.53 eV below the conduction-band bottom its energy is below zero, so it would form until it had pushed the Fermi level back.", "By this method, the last hole at a charge of +1 is bound hardly more deeply, if at all, than one that traps itself in the perfect crystal, which gains 1.18 eV with its self-interaction avoided. So it may belong or pass to the host, and that charge may not be stable. This Ga has no valence electron left to give once the defect's charge is −1, so at +1 the further holes are on the host's atoms. Only the nearest neighbours are listed, so longer bonds may be left out. HSE06 often makes so wide a gap too narrow, by a few tenths of an eV or, in the widest, by over 2 eV, so levels may lie further from one edge or both than is given, and one just inside the true gap may be missed. The edges' error also passes into the formation energies of charged states, and of those with a shallow or localised carrier."]}, "run_times": {"this_property": ["Our DFT code, r²SCAN single point (64 atoms, 12 k-points): 59 s on 4 vCPUs (Intel Xeon).", "Our DFT code, HSE06 single point (64 atoms, 12 k-points): 2.4 min on 32 vCPUs (AMD EPYC).", "Our DFT code, r²SCAN single point with band energies (64 atoms, 45 k-points, bands at 4 k-points): 45 s on 16 vCPUs (Intel Xeon).", "Our DFT code, r²SCAN DFPT Γ-point phonons, permittivity and Born charges with their ground state (64 atoms, 12 k-points, further k-points of its own for the field's response): 5.9 min on 16 vCPUs (Intel Xeon).", "pydefect, finite-size charge corrections, 17 runs: 2 to 3 s each on 4 vCPUs (AMD EPYC), summing to 38 s.", "Its runs, timed or not, include those on the perfect crystal, and any on an element, but not those behind its hull of competing phases."]}}